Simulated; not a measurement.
{"formula": "YB2", "space_group": "P6/mmm", "property": "core-level binding energy in X-ray photoemission", "of": {"line": "Y 3d5/2"}, "method": {"name": "HSE06 without the valence electrons' spin–orbit coupling, with a core electron lifted to the Fermi level on one atom in a supercell of 54 atoms, and the valence electrons relaxed (ΔSCF)", "program": "dft", "known_error": "In our tests without moments, this calculation in HSE06 put 15 measured lines of elements past Ti too low by 0.4 to 2.8 eV, so only differences between one element's crystals should be set against measurements."}, "notes": ["The energies are the calculation's own, with no measured line to set their scale. In the supercell, the DFT code's search for a lower state of the electrons was off. Satellites, vibrations and surfaces are left out."], "structure": {"cell": {"a": 3.299, "c": 3.866}, "sites": [["Y", "1a", 0, 0, 0], ["B", "2d", "1/3", "2/3", 0.5]], "relaxed_in": "r²SCAN", "starting_structure": "a measured one from the Crystallography Open Database"}, "values": {"binding_energy_from_the_fermi_level_eV": 153.46, "counted_from": "the Fermi level"}, "ground_state": {"method": "r²SCAN", "program": "dft", "energy_above_hull_meV_per_atom": 0, "magnetic_order": "none"}, "notes_on_the_results": {"notes": ["The same calculation in plain r²SCAN gives 154.89 eV. Part of that difference is the core's own, and alike in all of the element's crystals."]}, "run_times": {"this_property": ["HSE06 single point (3 atoms, 1,152 k-points): 24 s on 16 vCPUs (AMD EPYC).", "HSE06 ΔSCF core-level binding energy from a ground state and a spin-polarised core-hole run (54 atoms, 4×4×4 k-mesh): 12 min on 32 vCPUs (AMD EPYC).", "r²SCAN single point (3 atoms, 1,152 k-points): 3 s on 4 vCPUs (AMD EPYC).", "r²SCAN ΔSCF core-level binding energy from a ground state and a spin-polarised core-hole run (54 atoms, 4×4×4 k-mesh): 46 s on 16 vCPUs (AMD EPYC).", "Together these used 6.6 vCPU-hours."]}}